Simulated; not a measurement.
{"series": "Loss of Cl from HfClₙ(OH)₄₋ₙ as a radical, in the gas", "what_changes": "the number of Cl ligands, n", "about": "These values are gathered from the members' own records, and the series may have further members that aren't given here. A pair of members is compared in the methods that have both. The methods disagree on it if two put it in opposite orders, each by more than any stated margin, and it's otherwise too close to tell if one is within that margin. Signs are counted likewise. A percentage is null where the mean size is within the margin. Agreement between methods doesn't show that they're right.", "quantities": [{"quantity": "the reaction's enthalpy at 298 K, in kJ/mol", "methods_and_checks": ["Single points, in Gaussian bases, on PBE0-D3(BJ) structures, with shared vibrational and spin–orbit terms. CCSD(T) is in a triple-zeta basis, with MP2's correction to quadruple zeta. A member may never have been made. The check that follows covers only the members that are marked as within it. On 30 measured transition metals' bond enthalpies (nearly all to F, Cl or methyl, and none of them to Zr or Hf), ωB97M-V is off by a mean of 18 kJ/mol (4.8%), and passes the marks that were set beforehand."], "members": [{"member": "HfCl(OH)3", "ωB97M-V": 519.0, "PBE0-D3(BJ)": 508.8, "r²SCAN-D4": 514.0, "ωB97M(2)": 512.6, "CCSD(T)": 512.6}, {"member": "HfCl2(OH)2", "ωB97M-V": 513.9, "PBE0-D3(BJ)": 505.7, "r²SCAN-D4": 510.9, "ωB97M(2)": 509.1, "CCSD(T)": 509.3}, {"member": "HfCl3(OH)", "ωB97M-V": 508.5, "PBE0-D3(BJ)": 502.5, "r²SCAN-D4": 508.0, "ωB97M(2)": 505.7, "CCSD(T)": 505.2}, {"member": "HfCl4", "ωB97M-V": 503.4, "PBE0-D3(BJ)": 499.5, "r²SCAN-D4": 505.4, "ωB97M(2)": 502.4, "CCSD(T)": 501.2}], "agreement": {"margin": 4.0, "all methods": {"on_each_member's_sign": {"agree": 4, "disagree": 0}, "on_each_pair's_order": {"agree": 3, "disagree": 0, "too_close_to_tell": 3}}, "PBE0-D3(BJ) against ωB97M-V": {"on_each_member's_sign": {"agree": 4, "disagree": 0}, "on_each_pair's_order": {"agree": 3, "disagree": 0, "too_close_to_tell": 3}, "mean_difference": -7.07, "mean_absolute_difference_as_percent_of_the_mean_size": 1.4, "mean_absolute_difference_in_changes_between_members_as_percent_of_their_mean_size": 40.4}, "r²SCAN-D4 against ωB97M-V": {"on_each_member's_sign": {"agree": 4, "disagree": 0}, "on_each_pair's_order": {"agree": 3, "disagree": 0, "too_close_to_tell": 3}, "mean_difference": -1.62, "mean_absolute_difference_as_percent_of_the_mean_size": 0.5, "mean_absolute_difference_in_changes_between_members_as_percent_of_their_mean_size": 45.0}, "ωB97M(2) against ωB97M-V": {"on_each_member's_sign": {"agree": 4, "disagree": 0}, "on_each_pair's_order": {"agree": 3, "disagree": 0, "too_close_to_tell": 3}, "mean_difference": -3.75, "mean_absolute_difference_as_percent_of_the_mean_size": 0.7, "mean_absolute_difference_in_changes_between_members_as_percent_of_their_mean_size": 34.9}, "CCSD(T) against ωB97M-V": {"on_each_member's_sign": {"agree": 4, "disagree": 0}, "on_each_pair's_order": {"agree": 4, "disagree": 0, "too_close_to_tell": 2}, "mean_difference": -4.12, "mean_absolute_difference_as_percent_of_the_mean_size": 0.8, "mean_absolute_difference_in_changes_between_members_as_percent_of_their_mean_size": 26.6}}}, {"quantity": "the length of the bond that breaks, in Å", "methods_and_checks": ["Relaxed in PBE0-D3(BJ), in the DFT code. On 33 measured gas-phase bond lengths, PBE0-D3(BJ) is off by a mean of 0.009 Å (0.5%), and passes the marks that were set beforehand."], "members": [{"member": "HfCl(OH)3", "PBE0-D3(BJ)": 2.361}, {"member": "HfCl2(OH)2", "PBE0-D3(BJ)": 2.341}, {"member": "HfCl3(OH)", "PBE0-D3(BJ)": 2.321}, {"member": "HfCl4", "PBE0-D3(BJ)": 2.302}]}]}